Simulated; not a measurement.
{"formula": "Sc3Zr2In3", "space_group": "Immm", "property": "relaxed structure and formation energy", "method": {"name": "r²SCAN", "program": "dft", "known_error": "On alloys and other crystals with few anions or none in our tests, it missed measured formation enthalpies by 0.05 eV per atom and volumes by 1.5% on average. Its competing phases and elements may have used one too. Put on one zero, their energies agreed within 0.13 meV per atom in nine of ten, but about one magnetic run in fifty ended in another state."}, "notes": ["A learned potential took the relaxation's first steps, and DFT finished it. No distortion of lower symmetry was looked for, except any that an order of spins or orbitals brings, so the crystal may be unstable against one.", "The hull is built from a list of measured and predicted phases of these elements, in the same method. Most of those were relaxed by a learned potential and then loosely by DFT, which in a few left the potential's cell as it was.", "In our tests the cohesive energies of 22 transition metals missed by 0.4 eV per atom on average, and a compound carries its elements' errors in proportion.", "The states at the Fermi level are averaged over about 0.1 eV.", "A label such as Sc1 counts that element's sites, in the structure's order.", "The formation energy is relative to hcp Sc (ferromagnetic in r²SCAN, unlike the real metal; the moments lower that metal by about 40 meV per Sc atom), ω-Zr (lower in r²SCAN than its usual form) and tetragonal In.", "Our list of phases has no other structure of this formula, so none was compared."], "caution": "Some of these results are doubtful; see the notes after them.", "values": {"formation_energy_eV_per_atom": -0.431, "energy_above_hull_meV_per_atom": 21, "cohesive_energy_eV_per_atom": 4.26, "band_gap_eV": 0.0, "states_at_fermi_level_per_eV_per_atom": 0.65, "unenhanced_sommerfeld_coefficient_mJ_per_K2_per_mol_of_atoms": 1.52, "density_g_per_cm3": 6.09, "volume_Å3_per_atom": 22.55, "magnetic_order": "antiferromagnetic", "kind_of_order_is_decided_in_this_method": false, "net_moment_μB_per_formula_unit": 0.0, "dimensions_of_bonding": 3, "is_polar": false, "nearest_neighbours_Å": {"Zr–In": 3.09, "Sc–In": 3.1}, "neighbours": {"Sc1": "8 In (4 at 3.10 and 4 at 3.23 Å) and 4 Sc at 3.19 Å [cuboctahedron]", "Sc2": "6 In (4 at 3.10 and 2 at 3.14 Å), 2 Sc at 3.19 Å and 4 Zr (2 at 3.23 and 2 at 3.30 Å) [cuboctahedron]", "Zr": "4 In (2 at 3.09 and 2 at 3.27 Å), 4 Zr at 3.10 Å and 4 Sc (2 at 3.23 and 2 at 3.30 Å) [cuboctahedron]", "In1": "8 Sc (4 at 3.10 and 4 at 3.14 Å) and 4 In at 3.28 Å [cuboctahedron]", "In2": "4 Zr (2 at 3.09 and 2 at 3.27 Å), 6 Sc (4 at 3.10 and 2 at 3.23 Å) and 2 In at 3.28 Å [cuboctahedron]"}, "lowest_mixture_of_other_formulas": [{"formula": "ScIn", "space_group": "P4/mmm", "share_of_atoms": 0.393, "formation_energy_eV_per_atom": -0.556, "structure_is_from": "the Materials Project"}, {"formula": "Sc5ZrIn3", "space_group": "P6_3/mcm", "share_of_atoms": 0.321, "formation_energy_eV_per_atom": -0.462, "structure_is_from": "Alexandria"}, {"formula": "Zr3In", "space_group": "Pm-3m", "share_of_atoms": 0.286, "formation_energy_eV_per_atom": -0.298, "structure_is_from": "the Materials Project"}], "energy_above_that_mixture_meV_per_atom": 21}, "structure": {"cell": {"a": 4.297, "b": 4.457, "c": 18.841}, "sites": [["Sc", "2a", 0, 0, 0], ["Sc", "4j", 0.5, 0, 0.3787], ["Zr", "4i", 0, 0, 0.2454], ["In", "2c", 0.5, 0.5, 0], ["In", "4j", 0.5, 0, 0.1279]], "relaxed_in": "r²SCAN", "before_relaxation": {"source": "a calculated one from the Alexandria database", "space_group": "Immm", "cell": {"a": 4.28, "b": 4.484, "c": 18.902}, "sites": [["Sc", "2a", 0, 0, 0], ["Sc", "4j", 0.5, 0, 0.3769], ["Zr", "4i", 0, 0, 0.2459], ["In", "2c", 0.5, 0.5, 0], ["In", "4j", 0.5, 0, 0.1277]]}}, "notes_on_the_results": {"notes": ["The relaxed crystal is itself among the listed phases, one from Alexandria.", "The magnetic order is undecided, since the lowest states are too close to rank with confidence. DFT often gives a metal weak moments that the real one lacks, so this one's may not be real."]}, "run_times": {"relaxation_and_ground_state": ["The learned potential PET-MAD, first guess at the structure, which DFT may not use (8 atoms): 13 s on 4 vCPUs (AMD EPYC).", "r²SCAN single point (8 atoms, 48 k-points, spin-polarised): 28 s on 4 vCPUs (Intel Xeon Platinum 8488C).", "r²SCAN relaxation, 3 runs (spin-polarised): from 23 s (8 atoms, 200 k-points, 6 steps) to 38 s (8 atoms, 512 k-points, 5 steps) on 16 vCPUs (AMD EPYC), summing to 94 s.", "r²SCAN single point, 3 runs (8 atoms, light settings): from 10 s (243 k-points) to 31 s (320 k-points, spin-polarised) on 4 vCPUs (AMD EPYC), summing to 64 s.", "r²SCAN single point, 11 runs (spin-polarised): from 12 s (8 atoms, 400 k-points, light settings) to 45 s (16 atoms, 200 k-points, light settings) on 16 vCPUs, summing to 5.0 min.", "r²SCAN single point with band energies (16 atoms, 288 k-points, bands at 204 k-points, spin-polarised): 63 s on 16 vCPUs (AMD EPYC).", "Together these used 2.2 vCPU-hours."]}}